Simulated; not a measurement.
{"formula": "InAlN2", "space_group": "Pmc2_1", "property": "doping limits", "method": {"name": "r²SCAN supercells of the charged native defects, at one k-point, corrected for their size, and set against HSE06's band edges", "program": "VASP 6.6.1, with our DFT code for the band edges and the permittivity, and pydefect 0.10.1 for the correction", "known_error": "Where two crystals' limits differed by 0.75 eV or more, the one with the lower value had reached the higher measured carrier density in 26 of 26 p-type pairs, mostly against three oxides, and 36 of 47 n-type ones, and in wide gaps the limits can be too hopeful by 0.7 eV or more."}, "notes": ["The limits are from vacancies of In, Al and N; interstitial In, Al and N; the antisites N on Al, N on In, Al on N, In on N and In on Al. Net charges are in brackets, with any spin. With its electrons paired, each is taken at its usual charges, or, if it has none, at growing charges of both signs, up to one that is too great for it, and beyond 4 only as far as its ions' full charges lead. Unpaired electrons are tried where one of those states has a level for them. A listed state needn't be the defect's stable one anywhere in the gap, and at a high charge may include carriers that the host traps beside it. The supercell has 64 atoms, and its images lie 10.3 Å apart. There, at one mean-value k-point, away from Γ, VASP relaxed 123 defect structures with PBEsol, and then, with r²SCAN, each defect's best at each charge that it held. A relaxation stops, often at its first step in the second functional, once it is predicted to gain under 4 meV more in the first or 8 meV in the second, and that gain is counted. One that runs out of steps may have up to 50 meV left. The size correction (after Kumagai and Oba) uses a static permittivity of 9.6 to 11.0 by axis.", "A limit is the Fermi level at which the first of these native defects costs nothing, and says nothing of whether a dopant dissolves or is shallow.", "The remaining notes are on the crystal's structure and ground state.", "The gap in r²SCAN is typically 20 to 30% too narrow, by our tests."], "caution": "Some of these results are doubtful; see the notes after them.", "values": {"host_band_gap_eV": 2.5, "p_type_limit_above_valence_band_eV": 0.06, "n_type_limit_below_conduction_band_eV": -1.44, "growth_for_these_limits": "the one that needs the least gas"}, "structure": {"cell": {"a": 3.294, "b": 5.771, "c": 5.372}, "sites": [["In", "2a", 0, 0.176, 0], ["Al", "2b", 0.5, 0.3394, 0.4984], ["N", "2a", 0, 0.1893, 0.5937], ["N", "2b", 0.5, 0.3659, 0.1484]], "relaxed_in": "r²SCAN", "starting_structure": "an ordered model of a disordered alloy, made by putting other elements into a structure from the Materials Project or the Crystallography Open Database and relaxing it with the learned potential PET-OMat"}, "ground_state": {"method": "r²SCAN", "program": "our DFT code", "energy_above_hull_meV_per_atom": 39, "magnetic_order": "none"}, "notes_on_the_results": {"notes": ["Aligned by the mean electrostatic potential, HSE06's valence-band top lies 0.58 eV below r²SCAN's, and its conduction-band bottom 0.13 eV above r²SCAN's, whose gap is 1.80 eV with the supercell's settings. The chemical potentials are bounded by the crystal's competing phases, calculated in our DFT code with r²SCAN at 0 K, and by N₂ at 1000 K and 1 bar, with free energies from CODATA and the NIST-JANAF tables. Any lower form of its own formula is ignored. These energies put the crystal 39 meV per atom above its competing phases of other formulas, so it is taken as level with them, which narrows the chemical potentials' range or fixes them.", "p-type limit: 0.06 eV, counted from the valence-band top into the gap. With the Fermi level there, the N vacancy (3+) costs nothing. The mean of this limit and that from DD-RSH-CAM's edge is too near zero to tell whether p-type doping is hindered. This is with chemical potentials, counted from the elements at 0 K, of 0.00 eV for In, −3.06 eV for Al and −0.20 eV for N, in equilibrium with elemental In, solid AlN from the Materials Project and solid InN from the Materials Project. By these energies the crystal can't form from N₂ at 1000 K and 1 bar (−1.03 eV for N), so the growth that needs the least of that gas is taken, whether or not it is the best. For p-type doping it is usually the worst.", "In that growth, with the Fermi level at the valence-band top, the formation energies, in the order in which the donors would pin it, are −0.17 eV for the N vacancy (3+), 0.18 eV for the N vacancy (2+, spin 1/2), 0.27 eV for interstitial Al (3+), 0.40 eV for In on N (4+), 0.27 eV for the N vacancy (+), 2.44 eV for Al on N (6+), 1.25 eV for interstitial N (3+), 1.72 eV for Al on N (4+), 2.16 eV for Al on N (5+, spin 1/2), 1.47 eV for interstitial In (3+), 1.20 eV for interstitial N (2+, spin 1/2), 1.80 eV for In on N (3+, spin 1/2), 3.17 eV for N on Al (3+, spin 1/2), 3.97 eV for N on In (3+, spin 1/2), 3.45 eV for In on N (2+), 1.73 eV for interstitial N (+, spin 1), 3.49 eV for interstitial In (2+, spin 1/2), 3.60 eV for N on Al (2+), 4.42 eV for N on In (2+), 5.50 eV for Al on N (2+), 4.86 eV for N on Al (+, spin 1/2), 5.61 eV for N on In (+, spin 1/2) and 5.65 eV for interstitial In (+). Where a defect costs more at a greater charge, by these energies it never takes that charge with the Fermi level in the gap. Around the N vacancy (3+), its 2 nearest Al (at first 1.93 Å away) move about 0.5 Å outwards, and its 2 nearest In (at first 2.18 Å away) move about 0.4 Å outwards.", "n-type limit: −1.44 eV, counted from the conduction-band bottom into the gap, and so inside the band. Only with the Fermi level there would the In vacancy (3−) cost nothing. This is in the same growth.", "In that growth, with the Fermi level at the conduction-band bottom, the formation energies, in the order in which the acceptors would pin it, are 4.33 eV for the In vacancy (3−), 4.49 eV for the Al vacancy (3−), 6.17 eV for interstitial N (3−), 4.32 eV for the In vacancy (2−, spin 1/2), 9.02 eV for N on In (4−), 6.98 eV for N on In (3−, spin 1/2), 4.73 eV for the Al vacancy (2−, spin 1/2), 5.28 eV for interstitial N (2−, spin 1/2), 6.22 eV for N on Al (2−), 6.84 eV for N on In (2−), 3.43 eV for interstitial N (−), 13.85 eV for In on N (4−), 4.12 eV for the N vacancy (−), 8.56 eV for In on N (2−), 11.04 eV for Al on N (2−), 5.85 eV for N on In (−, spin 1/2), 6.46 eV for N on Al (−, spin 1/2), 7.82 eV for In on N (−, spin 1/2) and 10.35 eV for Al on N (−, spin 1/2). Where a defect costs more at a greater charge, by these energies it never takes that charge with the Fermi level in the gap. Around the In vacancy (3−), its 4 nearest N (at first 2.13 to 2.18 Å away) move about 0.15 Å outwards.", "HSE06 often falls short in a gap this wide. DD-RSH-CAM, a hybrid whose exact exchange follows the crystal's screening in r²SCAN, puts the band edges 2.9 eV apart, by our DFT code and without spin–orbit coupling. With its edges in place of HSE06's, the same defects would give a p-type limit of 0.40 eV and an n-type limit of −1.40 eV. In our tests on four oxides and nitrides, published n-type limits lay within about 0.2 eV of DD-RSH-CAM's, and three p-type ones between the two hybrids'.", "N on Al (4+), N on In (4+), In on N (6+) and In on N (5+) are left out, since each doesn't hold that charge here, and takes electrons from the valence band or from distant atoms. Al on N (3+), the N vacancy (3−), the N vacancy (2−), N on Al (4−), N on Al (3−), N on In (6−), N on In (5−), Al on N (4−), Al on N (3−), In on N (3−), In on Al (2−) and In on Al (−) are left out, since each doesn't hold that charge here, and gives electrons to the conduction band or to distant atoms. Whether a defect holds a charge was tested only in PBEsol or r²SCAN, so a state that is left out might be held with the Fermi level between r²SCAN's band edge and HSE06's. Both limits lie beyond r²SCAN's own band edges, so such a state could pin the Fermi level sooner. Far inside a band, a charge state that wasn't calculated can form first. So may one that the defect doesn't hold at the band's edge. Such a limit can therefore be too hopeful, by up to about 1 eV.", "The remaining notes are on the crystal's structure and ground state.", "Another structure of this formula, one from the Materials Project in space group Pna2_1, lies 26 meV per atom below the crystal."]}, "run_times": {"this_property": ["Our DFT code, r²SCAN single point (8 atoms, 90 k-points): 6 s on 4 vCPUs (AMD EPYC).", "Our DFT code, HSE06 single point with band energies (8 atoms, 108 k-points, bands at 2 k-points): 31 s on 16 vCPUs (AMD EPYC).", "Our DFT code, r²SCAN single point with band energies (8 atoms, 250 k-points, bands at 4 k-points): 8 s on 4 vCPUs (AMD EPYC).", "Our DFT code, r²SCAN DFPT Γ-point phonons, permittivity and Born charges with their ground state (8 atoms, 144 k-points, further k-points of its own for the field's response): 22 s on 16 vCPUs (AMD EPYC).", "pydefect, finite-size charge corrections, 167 runs: 2 to 3 s each on 4 vCPUs, summing to 6.2 min.", "Our DFT code, r²SCAN DFPT permittivity and Born charges with their ground state (8 atoms, 144 k-points, further k-points of its own for the field's response): 15 s on 16 vCPUs (AMD EPYC).", "Our DFT code, RPA@r²SCAN dielectric matrix at one q-point with its ground state (8 atoms, 4 k-points, 917 empty bands, 150 eV screening cutoff): 14 s on 16 vCPUs (AMD EPYC).", "Our DFT code, DD-RSH-CAM single point (8 atoms, 108 k-points): 25 s on 16 vCPUs (AMD EPYC).", "Our DFT code, DD-RSH-CAM's screened stand-in single point with band energies (8 atoms, 108 k-points, bands at 2 k-points): 31 s on 16 vCPUs (AMD EPYC).", "Its runs, timed or not, include those on the perfect crystal, and any on an element, but not those behind its hull of competing phases."]}}